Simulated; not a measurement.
{"formula": "HfGe2", "space_group": "Cmcm", "property": "lattice thermal conductivity", "of": {"temperature_K": 300}, "method": {"name": "the phonons' Boltzmann equation with three-phonon, four-phonon and isotope scattering but none by electrons, and wave-like tunnelling between branches, on forces from r²SCAN", "program": "The DFT code, phono3py 4.13 and FourPhonon 1.3, with our own scripts for the force constants", "known_error": "In our test on six metals, against the lattice's part in published calculations that have the electrons' scattering, three came within 15% and three were about 2 to 4 times too high, and four carbides and nitrides that we checked for their high values were 4 to 9 times too high."}, "notes": ["The conductivity is a mean over directions, for the perfect lattice as it is at 0 K, whether or not that survives to this temperature.", "The force constants were fitted to the forces in 156 randomly displaced supercells, without the long-range forces of Born charges, which need a gap.", "In r²SCAN the crystal has no gap, or one of under 0.1 eV. Heat that electrons carry, which is most of a good metal's, is left out, and so is their scattering of phonons. In our test, InAs, InSb and black phosphorus, whose calculated gaps are under 0.1 eV, came within 13% of their measured conductivities. Cu, TiC and θ-TaN came within 15% of the lattice's part in published calculations that have that scattering, but W was 4 times as high. Al was about 2 to 3.5 times as high as published even without it.", "The strongest bonds set the cubic forces' share, which says little of a loosely held atom.", "The carriers' medians are weighted by the heat that each mode carries, and that of the free path needn't be the product of the other two. These medians follow whichever modes still carry the heat, so more scattering can raise them.", "The carriers' speed along a direction is only its part that way, and the figures that name no direction are of the mean.", "Branches are counted from the lowest at each wavevector.", "The phonons' mesh has 1,530 wavevectors, and a listed mode's share of the heat is that of all its equivalent wavevectors together. The modes nearest Γ also stand for the longer waves that the mesh misses, so their shares, and those of the lowest frequencies, depend on the mesh.", "Tunnelling between branches is in the conductivity, and is left out of the shares of the heat and of the medians. Tunnelling isn't calculated again for any figure in grains, with one isotope or without four-phonon scattering.", "The grains' walls are taken to scatter every phonon.", "The heat capacity and the diffusivity too are the vibrations' alone.", "The supercells' electrons are smeared by 0.2 eV, which weakens any anomaly that comes from the Fermi surface.", "Wavevectors q are in the reciprocal axes of the conventional cell.", "The values leave out spin–orbit coupling."], "structure": {"cell": {"a": 3.788, "b": 15.047, "c": 3.746}, "sites": [["Hf", "4c", 0, 0.1065, 0.25], ["Ge", "4c", 0, 0.4409, 0.25], ["Ge", "4c", 0, 0.7498, 0.25]], "relaxed_in": "r²SCAN", "starting_structure": "a measured one from the Crystallography Open Database"}, "values": {"conductivity_W_per_m_K": 12, "conductivity_by_axis_W_per_m_K": {"a": 15, "b": 5.2, "c": 17}, "isotopically_pure_conductivity_W_per_m_K": 13, "conductivity_in_100_nm_grains_W_per_m_K": 8.4, "lattice_thermal_diffusivity_mm2_per_s": 5.5, "isochoric_heat_capacity_MJ_per_m3_K": 2.21, "heat_carriers": {"median_free_path_nm": 30, "median_speed_km_per_s": 2.4, "median_lifetime_ps": 12, "percent_of_heat_capacity_that_carries_half_the_heat": 4.3}, "heat_carriers_along_the_best_direction": {"median_speed_km_per_s": 1.9, "median_lifetime_ps": 11, "percent_of_heat_capacity_that_carries_half_the_heat": 4.2}, "heat_carriers_along_the_worst_direction": {"median_speed_km_per_s": 1.9, "median_lifetime_ps": 32, "percent_of_heat_capacity_that_carries_half_the_heat": 0.23}, "frequency_below_which_heat_is_carried_cm-1": {"50%": 90, "90%": 158}, "percent_of_heat_by_frequency_cm-1": {"0 to 20": 3, "20 to 40": 16, "40 to 60": 13, "60 to 80": 12, "80 to 100": 13, "100 to 120": 13, "120 to 140": 9, "140 to 160": 12, "160 to 180": 6, "over 180": 4}, "percent_of_heat_by_branch": {"1": 18, "2": 13, "3": 23, "4": 6, "5": 6, "6": 4, "7 to 18": 30}, "modes_that_carry_the_most_heat": [{"branch": 3, "at": "q = (0, 0, 1/17)", "equivalent_wavevectors": 2, "frequency_cm-1": 25, "speed_km_per_s": 4.8, "lifetime_ps": 180, "percent_of_heat": 2.6}, {"branch": 3, "at": "q = (0, 1/3, 0)", "equivalent_wavevectors": 2, "frequency_cm-1": 31, "speed_km_per_s": 4.1, "lifetime_ps": 140, "percent_of_heat": 2.3}, {"branch": 3, "at": "q = (1/15, 0, 0)", "equivalent_wavevectors": 2, "frequency_cm-1": 27, "speed_km_per_s": 4.5, "lifetime_ps": 140, "percent_of_heat": 2.1}, {"branch": 3, "at": "q = (1/15, 1/3, 1/17)", "equivalent_wavevectors": 8, "frequency_cm-1": 50, "speed_km_per_s": 4.4, "lifetime_ps": 25, "percent_of_heat": 1.2}, {"branch": 3, "at": "q = (1/15, 1/3, 0)", "equivalent_wavevectors": 4, "frequency_cm-1": 41, "speed_km_per_s": 4.2, "lifetime_ps": 42, "percent_of_heat": 1.1}, {"branch": 1, "at": "q = (0, 1/3, 1/17)", "equivalent_wavevectors": 4, "frequency_cm-1": 24, "speed_km_per_s": 2.6, "lifetime_ps": 100, "percent_of_heat": 1.0}, {"branch": 1, "at": "q = (1/15, 0, 1/17)", "equivalent_wavevectors": 4, "frequency_cm-1": 19, "speed_km_per_s": 2.4, "lifetime_ps": 140, "percent_of_heat": 1.0}, {"branch": 1, "at": "q = (1/15, 1/3, 0)", "equivalent_wavevectors": 4, "frequency_cm-1": 23, "speed_km_per_s": 2.4, "lifetime_ps": 110, "percent_of_heat": 1.0}], "heat_capacity_weighted_anharmonic_linewidth_percent_of_frequency": 0.71, "cubic_forces_at_classical_thermal_displacements_percent_of_harmonic": 15, "four_phonon_percent_of_heat_carrying_phonons_scattering": 8, "tunnelling_percent_of_conductivity": 1}, "ground_state": {"method": "r²SCAN", "program": "dft", "energy_above_hull_meV_per_atom": 0, "magnetic_order": "none"}, "notes_on_the_results": {"notes": ["The conductivity would be 10% higher without four-phonon scattering, and 2% lower in the relaxation-time approximation.", "Our own correction for the longest sound waves, which phono3py's mesh samples poorly, gives 7% of the conductivity.", "A separate calculation of its harmonic spectrum, by frozen waves, found no imaginary mode at its own wavevectors."]}, "run_times": {"this_property": ["Drawing of randomly displaced supercells: 1 s on 4 vCPUs (Intel Xeon).", "r²SCAN single point, 154 runs: from 12 s (18 atoms, 60 k-points) to 82 s (30 atoms, 42 k-points) on 16 vCPUs, summing to 80 min.", "r²SCAN single point, 6 runs (18 atoms, 45 k-points): 33 to 38 s each on 4 vCPUs (AMD EPYC), summing to 3.6 min.", "phono3py and FourPhonon, phonon Boltzmann transport with three-phonon scattering and randomly sampled four-phonon processes, after a fit of force constants to given forces (6 atoms, 1,530 three-phonon q-points): 3.7 min on 16 vCPUs (AMD EPYC).", "Together these used 23 vCPU-hours."]}}